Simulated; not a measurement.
{"formula": "Ca3Al2As4", "space_group": "C2/c", "property": "point defect", "of": {"defect": "As vacancy", "site": ["As", "8f", 0.1544, 0.088, 0.9381]}, "method": {"name": "r²SCAN supercell at one k-point, searched from several starting structures in PBEsol, corrected for its size, and set against HSE06's band edges", "program": "VASP 6.6.1, with our DFT code for the band edges and the permittivity, and pydefect 0.10.1 for the correction", "known_error": "Seven anion vacancies' levels were 0.6 eV from measured ones on average; formation energies were 0.5 eV off for Schottky and Frenkel pairs, nearly all in halides, and a like calculation of neutral oxygen vacancies was 0.8 eV off."}, "notes": ["The remaining notes are on the crystal's structure and ground state.", "The gap in r²SCAN is typically 20 to 30% too narrow, by our tests."], "caution": "Some of these results are doubtful; see the notes after them.", "values": {"host_band_gap_eV": 1.73, "stable_charges": [1, 0, -1, -2, -3], "further_charges_may_be_stable": true, "transition_levels": [{"charges": "+1/0", "above_valence_band_eV": 0.99, "below_conduction_band_eV": 0.73}, {"charges": "0/-1", "above_valence_band_eV": 1.27, "below_conduction_band_eV": 0.46}, {"charges": "-1/-2", "above_valence_band_eV": 1.59, "below_conduction_band_eV": 0.14}, {"charges": "-2/-3", "above_valence_band_eV": 1.66, "below_conduction_band_eV": 0.07}], "formation_energy_with_fermi_level_at_valence_band_top_eV": {"+3": 1.27, "+2": 1.12, "+1": 1.0, "0": 2.0, "-1": 3.27, "-2": 4.86, "-3": 6.52}, "formation_energy_with_fermi_level_in_mid_gap_eV": 1.87, "growth_for_these_energies": {"favours_the_defect": "most", "chemical_potentials_from_elements_at_0_K_eV": {"As": -1.46}, "in_equilibrium_with": ["elemental Al", "solid Ca₃AlAs₃ from the Materials Project"]}, "opposite_growth": {"chemical_potentials_from_elements_at_0_K_eV": {"As": -0.04}, "in_equilibrium_with": ["solid AlAs from the Materials Project", "solid CaAs₃ from the Materials Project"], "adds_to_formation_energy_eV": 1.42}, "unpaired_electrons": {"+1": 0, "0": 1, "-1": 0, "-2": 1, "-3": 0}, "capture_of_a_carrier": {"charge_before": 0, "captures": "hole", "zero_phonon_line_eV": 1.0, "relaxation_energy_eV": 0.38, "mean_phonon_energy_meV": 25, "huang_rhys_factor": 15.4, "classical_barrier_to_nonradiative_capture_eV": 0.24, "emission_peak_if_radiative_eV": 0.61, "emission_width_at_300_K_eV": 0.34}}, "structure": {"cell": {"a": 12.982, "b": 10.108, "c": 6.636, "beta": 90.79}, "sites": [["Ca", "4e", 0, 0.0988, 0.25], ["Ca", "8f", 0.1214, 0.372, 0.9758], ["Al", "8f", 0.2038, 0.1241, 0.5891], ["As", "8f", 0.1115, 0.3294, 0.4763], ["As", "8f", 0.1544, 0.088, 0.9381]], "relaxed_in": "r²SCAN", "starting_structure": "a calculated one from the Materials Project"}, "ground_state": {"method": "r²SCAN", "program": "our DFT code", "energy_above_hull_meV_per_atom": 0, "magnetic_order": "none"}, "notes_on_the_results": {"notes": ["Charges from +3 to −3 were calculated, in a supercell of 54 atoms whose images lie 10.1 Å apart. There, at one mean-value k-point, away from Γ, VASP relaxed 18 defect structures with PBEsol, and then, with r²SCAN, the best at each charge that the defect held. A relaxation stops, often at its first step in the second functional, once it is predicted to gain under 4 meV more in the first or 8 meV in the second, and that gain is counted. One that runs out of steps may have up to 50 meV left. The size correction (after Kumagai and Oba) uses a static permittivity of 14 to 24 by axis. Of two sites it is on the one that is lowest at a charge of +3, by 0.29 eV in PBEsol. Its other charges were started only there, and on another site its levels may differ.", "Aligned by the mean electrostatic potential, HSE06's valence-band top lies 0.18 eV below r²SCAN's, and its conduction-band bottom 0.11 eV above r²SCAN's, whose gap is 1.44 eV with the supercell's settings. Unless it is said below, a deep level stays put while those edges move, so its depth changes by that edge's shift.", "At a charge of +1, its 2 nearest Al (at first 2.44 Å away) move about 0.35 Å inwards, and its 2 nearest Ca (at first 2.91 Å away) move about 0.1 Å outwards. At a charge of 0, with one unpaired electron and 39% of the atoms' spin on two Al, its 2 nearest Al (at first 2.44 Å away) move about 0.3 Å inwards, and its 2 nearest Ca (at first 2.91 Å away) move about 0.05 Å inwards. At a charge of −1, its 2 nearest Al (at first 2.44 Å away) move about 0.25 Å inwards, and its 2 nearest Ca (at first 2.91 Å away) move about 0.1 Å inwards. At a charge of −2, with one unpaired electron and 58% of the atoms' spin on one Al and two Ca, one Al atom nearby moves 1.5 Å towards the site, and then has 1 As at 2.61 Å, 1 Al at 2.67 Å and 3 Ca at 3.06 to 3.15 Å. At a charge of −3, one Al atom nearby moves 1.6 Å towards the site, and then has 1 Al at 2.58 Å, 1 As at 2.66 Å and 4 Ca at 3.01 to 3.33 Å.", "At a charge of +3 it or the atoms near it can rearrange, but the best such structure that was found misses being stable by 0.27 eV where it comes nearest: its 2 nearest Al (at first 2.44 Å away) move about 0.5 Å outwards, and its 2 nearest Ca (at first 2.91 Å away) move about 0.1 Å outwards.", "At a charge of 0 the defect can capture a hole from the valence-band top, which frees 1.00 eV. The atoms then move, by 4.7 amu^½ Å in mass-weighted distance, and give 0.38 eV to phonons, so the emission peaks at 0.61 eV. Of that relaxation, 0.10 eV is the correction for the cell's size, mostly for the ions' polarisation beyond it. The motion and its forces are only those within the cell. By the forces that set off that motion, the phonons' mean energy is 25 meV, and so the Huang–Rhys factor is 15. That makes the band 0.23 eV wide at half its height in the cold, and 0.34 eV at 300 K. The two states' parabolas cross 0.24 eV up, which is the classical barrier to capture without light. Any error in HSE06's gap passes into these energies. Stiff modes rule the phonons' mean energy, so the Huang–Rhys factor is a lower bound. In our tests in GaN, this method's emission peaks were 0.15 to 0.9 eV too low.", "That near the conduction-band bottom, and at so high a charge, (−1/−2) and (−2/−3) may not lie in the gap at all, given the error of the correction for the cell's size.", "With the Fermi level at the conduction-band bottom, Al on As's site and a distant vacancy of Al together cost 1.1 eV less, so there this vacancy may turn into such a pair.", "The level (−2/−3) lies inside r²SCAN's own conduction band, and would leave the gap if it moved with that edge to HSE06's. The charge −2 is stable by only 0.04 eV, which is within this method's error, so it may not be stable at all. Only the nearest neighbours are listed, so longer bonds may be left out.", "Another form of this crystal is 4 meV per atom lower, so this one may be unstable to a distortion that this supercell can't hold."]}, "run_times": {"this_property": ["Our DFT code, r²SCAN single point (18 atoms, 24 k-points): 9 s on 4 vCPUs (AMD EPYC).", "Our DFT code, HSE06 single point with band energies (18 atoms, 36 k-points, bands at 1 k-point): 2.3 min on 32 vCPUs (AMD EPYC).", "Our DFT code, r²SCAN single point with band energies (18 atoms, 50 k-points, bands at 4 k-points): 15 s on 4 vCPUs (AMD EPYC).", "Our DFT code, r²SCAN DFPT Γ-point phonons, permittivity and Born charges with their ground state (18 atoms, 54 k-points, further k-points of its own for the field's response): 3.0 min on 16 vCPUs (AMD EPYC).", "pydefect, finite-size charge corrections, 23 runs: 2 s each on 4 vCPUs, summing to 46 s.", "Its runs, timed or not, include those on the perfect crystal, and any on an element, but not those behind its hull of competing phases."]}}